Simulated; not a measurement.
{"formula": "Sr2MnTe3", "space_group": "Pnma", "property": "effective masses", "method": {"name": "r²SCAN+rVV10 without spin–orbit coupling or phonons, as the bare bands' conductivity masses, averaged over each edge's carriers at 300 K", "program": "The DFT code and BoltzTraP2 26.3.1", "known_error": "We have no test on magnets, whose masses depend strongly on the functional."}, "notes": ["A carrier's mass is the harmonic mean over directions.", "The distance to the next band is the least at one k-point, among the states within 0.1 eV of the edge.", "Spin–orbit coupling on its heavy atoms can change the masses markedly.", "The moments are held in their order, which a real crystal may have lost at 300 K. Another order, even of nearly the same energy, can halve or double a heavy mass.", "The remaining notes are on the crystal's structure and ground state.", "Without a U, the gap in r²SCAN+rVV10 of a compound with moments on an open d shell can be several times too narrow.", "With spin–orbit coupling a gap in r²SCAN+rVV10 is usually too narrow, so it needn't be nearer the real one than the gap without.", "r²SCAN+rVV10 can choose the wrong magnetic order, or give one to a crystal that really has none."], "caution": "The crystal's structure or ground state is in some doubt; see the notes after the results.", "values": {"electron_mass_mₑ": 0.75, "electron_masses_by_direction_mₑ": {"along b": 0.44, "along a": 1.1, "along c": 1.1}, "electron_density_of_states_mass_mₑ": 0.72, "effective_density_of_conduction_states_at_300_K_per_cm3": 1.5e+19, "distance_to_the_next_conduction_band_of_its_spin_eV": 0.02, "hole_mass_mₑ": 1.6, "hole_masses_by_direction_mₑ": {"along c": 1.0, "along a": 1.8, "along b": 2.8}, "hole_density_of_states_mass_mₑ": 1.4, "effective_density_of_valence_states_at_300_K_per_cm3": 4e+19, "distance_to_the_next_valence_band_of_its_spin_eV": 0.0}, "structure": {"cell": {"a": 9.435, "b": 4.551, "c": 18.402}, "sites": [["Sr", "4c", 0.0753, 0.25, 0.2139], ["Sr", "4c", 0.2464, 0.25, 0.9619], ["Mn", "4c", 0.128, 0.25, 0.6361], ["Te", "4c", 0.0115, 0.25, 0.4019], ["Te", "4c", 0.191, 0.25, 0.7788], ["Te", "4c", 0.3839, 0.25, 0.5719]], "relaxed_in": "r²SCAN+rVV10", "starting_structure": "a calculated one from the Alexandria database"}, "ground_state": {"method": "r²SCAN+rVV10", "program": "dft", "energy_above_hull_meV_per_atom": 41, "magnetic_order": "antiferromagnetic"}, "notes_on_the_results": {"notes": ["The magnetic cell is twice as large as the crystal's primitive cell. That folds the bands, so the next band can be the same one, brought from another wavevector.", "The remaining notes are on the crystal's structure and ground state.", "The ground state's band edges weren't searched for again with spin–orbit coupling, so its gap with that may be too wide."]}, "run_times": {"this_property": ["r²SCAN+rVV10 single point with band energies, 9 runs (48 atoms, 24 k-points, spin-polarised): from 2.5 min (bands at 20 k-points) to 12 min (bands at 160 k-points) on 16 vCPUs (AMD EPYC), summing to 70 min.", "BoltzTraP2, band interpolation and Boltzmann transport (48 atoms, 30 bands, 478 irreducible k-points): 12 s on 4 vCPUs (AMD EPYC).", "Together these used 19 vCPU-hours."]}}